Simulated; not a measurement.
{"formula": "CoMnTe", "space_group": "Cmcm", "property": "magnetic ground state among collinear orders", "method": {"name": "r²SCAN+rVV10", "program": "dft", "known_error": "On metals of V to Ni other than oxides and halides in our tests, it told rightly whether a magnet has a net moment or is an antiferromagnet in 82 of 96, made strong magnets' net moments 14% too large on average, and gave moments to 13 of 22 that have no magnetic order. Its competing phases and elements may have used any of our builds. Put on one zero, their energies agreed within 0.13 meV per atom in nine of ten, but about one magnetic run in fifty ended in another state."}, "notes": ["The moments are spins alone, and a site's is that within a sphere whose radius is about 0.4 of its atom's shortest bond.", "The values with spin–orbit coupling rest on a further run, with no atom moved and the spins started along c. All the others leave it out.", "Plain r²SCAN's moments in the antiferromagnetic metals that we tested were about right where the measured ones are large, but 1 to 2 μB too high where those are about 2 μB or less. Plain r²SCAN also gives moments, small or large, to many metals that have no magnetic order.", "r²SCAN's large moments on Mn made several metals' volumes over 5% too large in our tests."], "caution": "Some of these results are doubtful; see the notes after them.", "structure": {"cell": {"a": 3.492, "b": 17.252, "c": 3.789}, "sites": [["Co", "4c", 0, 0.048, 0.25], ["Mn", "4c", 0, 0.4442, 0.25], ["Te", "4c", 0, 0.6616, 0.25]], "relaxed_in": "r²SCAN+rVV10", "starting_structure": "a calculated one from the Alexandria database"}, "values": {"magnetic_order": "antiferromagnetic", "kind_of_order_is_decided_in_this_method": false, "net_moment_μB_per_formula_unit": 0.0, "site_moments_μB": {"Co": [0.88, -0.88], "Mn": [3.46, -3.46], "Te": [0.1, -0.1]}, "with_spin_orbit": {"sizes_of_spin_moments_μB": {"Co": 0.89, "Mn": 3.46}}, "without_it_on_the_same_k_points": {"sizes_of_spin_moments_μB": {"Co": 0.88, "Mn": 3.46}}, "list_of_orders": [{"order": "the ground state's order (spins opposed in all of the Co–Mn pairs at 2.50 Å, all of the Co–Co pairs at 2.52 Å and none of the Co–Mn pairs at 6.84 Å)", "energy_meV_per_magnetic_atom": -53}, {"order": "spins opposed in all of the Co–Mn pairs at 2.50 Å, all of the Co–Co pairs at 2.52 Å and all of the Co–Mn pairs at 6.84 Å", "energy_meV_per_magnetic_atom": -50}, {"order": "parallel spins (1.8 μB on Co)", "energy_meV_per_magnetic_atom": 0}]}, "ground_state": {"method": "r²SCAN+rVV10", "program": "dft", "energy_above_hull_meV_per_atom": 305}, "notes_on_the_results": {"notes": ["A second start reached a lower form with another magnetic state, so the kind of order isn't decided.", "By their coarse meshes of k-points, the list's energies can be several meV off.", "Started from a learned potential's guess instead, DFT relaxes the crystal into another form, with space group Cmcm and 19.49 Å³ per atom, which is 38 meV per atom lower. That form is ferromagnetic, with moments of up to 3.79 μB within atomic spheres.", "Another structure of this formula, one from the Materials Project in space group F-43m, lies 90 meV per atom below the crystal.", "Spins are opposed in all of the Co–Mn pairs at 2.50 Å and in all of the Co–Co pairs at 2.52 Å. The spins form (010) layers 1.8 to 6.8 Å apart, two up and two down.", "This is the lowest state found from 26 collinear starts. The list's distances and energies, per Co or Mn atom, are from rougher runs with fewer k-points, on one structure close to the final one. With the two compared states relaxed and with the full k-points, this state lies 21 meV per Co or Mn atom below parallel spins. The list leaves out further states, from +2.1 up."]}}